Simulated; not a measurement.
{"formula": "C13H6Br2ClN2O3Re", "space_group": "P-1", "property": "electric field gradients and quadrupole couplings", "method": {"name": "r²SCAN+rVV10", "program": "dft", "known_error": "In our tests on 74 crystals, 83 quadrupole couplings of various elements lay typically 10% from the measured ones, and within 25% four times in five, though small ones can be far off."}, "notes": ["The gradients are for atoms at rest. Vzz is the tensor's principal value of largest size. A coupling is the size of eQVzz/h, for the isotope's tabulated quadrupole moment Q (Stone, IAEA, INDC(NDS)-0833, 2021). A site's number counts its element's sites in the structure's order. The gradients are calculated with harder PAW data than usual, which can change the gradients at elements other than Re by about a tenth.", "Spin–orbit coupling is left out, which can move the gradients at and beside Re. In our tests it moved some heavy elements' by next to nothing, and Bi's in Bi₂Se₃ by over half.", "Our tests had no ²H, and no ¹⁴N in a molecule. Where water or a CH₃, NH₃ or NH₄ group turns, a measured coupling is an average, and can be far smaller.", "The remaining notes are on the crystal's structure and ground state.", "In a crystal of molecules, the gap in r²SCAN+rVV10 was typically 35 to 45% narrower than by G₀W₀ in our tests."], "caution": "Some of these results are doubtful; see the notes after them.", "values": {"sites": {"Re": {"Vzz_1e21_V_per_m2": 12.1, "asymmetry": 0.53, "Vzz_axis": "towards a neighbouring C", "isotope": "187Re", "quadrupole_coupling_size_MHz": 569, "highest_NQR_line_MHz": 163}, "C1": {"Vzz_1e21_V_per_m2": 4.17, "asymmetry": 0.13}, "C2": {"Vzz_1e21_V_per_m2": -7.12, "asymmetry": 0.04}, "C3": {"Vzz_1e21_V_per_m2": -2.61, "asymmetry": 0.98}, "C4": {"Vzz_1e21_V_per_m2": 3.82, "asymmetry": 0.14}, "C5": {"Vzz_1e21_V_per_m2": -3.66, "asymmetry": 0.12}, "C6": {"Vzz_1e21_V_per_m2": 3.15, "asymmetry": 0.79}, "C7": {"Vzz_1e21_V_per_m2": -2.59, "asymmetry": 0.99}, "C8": {"Vzz_1e21_V_per_m2": 3.2, "asymmetry": 0.8}, "C9": {"Vzz_1e21_V_per_m2": -7.3, "asymmetry": 0.03}, "C10": {"Vzz_1e21_V_per_m2": -3.74, "asymmetry": 0.14}, "C11": {"Vzz_1e21_V_per_m2": 3.81, "asymmetry": 0.14}, "C12": {"Vzz_1e21_V_per_m2": 4.27, "asymmetry": 0.17}, "C13": {"Vzz_1e21_V_per_m2": -7.31, "asymmetry": 0.02}, "O1": {"Vzz_1e21_V_per_m2": -0.71, "asymmetry": 0.47, "isotope": "17O", "quadrupole_coupling_size_MHz": 0.439, "highest_NQR_line_MHz": 0.127}, "O2": {"Vzz_1e21_V_per_m2": -0.37, "asymmetry": 0.9, "isotope": "17O", "quadrupole_coupling_size_MHz": 0.228, "highest_NQR_line_MHz": 0.061}, "O3": {"Vzz_1e21_V_per_m2": -0.39, "asymmetry": 0.48, "isotope": "17O", "quadrupole_coupling_size_MHz": 0.244, "highest_NQR_line_MHz": 0.07}, "N1": {"Vzz_1e21_V_per_m2": -5.4, "asymmetry": 0.05, "isotope": "14N", "quadrupole_coupling_size_MHz": 2.67, "highest_NQR_line_MHz": 2.03}, "N2": {"Vzz_1e21_V_per_m2": -5.4, "asymmetry": 0.05, "isotope": "14N", "quadrupole_coupling_size_MHz": 2.67, "highest_NQR_line_MHz": 2.03}, "H1": {"Vzz_1e21_V_per_m2": 2.7, "asymmetry": 0.04, "isotope": "2H", "quadrupole_coupling_size_MHz": 0.187, "highest_NQR_line_MHz": 0.142}, "H2": {"Vzz_1e21_V_per_m2": 2.72, "asymmetry": 0.09, "isotope": "2H", "quadrupole_coupling_size_MHz": 0.188, "highest_NQR_line_MHz": 0.145}, "H3": {"Vzz_1e21_V_per_m2": 2.7, "asymmetry": 0.06, "isotope": "2H", "quadrupole_coupling_size_MHz": 0.187, "highest_NQR_line_MHz": 0.143}, "H4": {"Vzz_1e21_V_per_m2": 2.73, "asymmetry": 0.1, "isotope": "2H", "quadrupole_coupling_size_MHz": 0.188, "highest_NQR_line_MHz": 0.146}, "H5": {"Vzz_1e21_V_per_m2": 2.69, "asymmetry": 0.05, "isotope": "2H", "quadrupole_coupling_size_MHz": 0.186, "highest_NQR_line_MHz": 0.142}, "H6": {"Vzz_1e21_V_per_m2": 2.73, "asymmetry": 0.03, "isotope": "2H", "quadrupole_coupling_size_MHz": 0.189, "highest_NQR_line_MHz": 0.143}, "Br1": {"Vzz_1e21_V_per_m2": 77.8, "asymmetry": 0.1, "isotope": "79Br", "quadrupole_coupling_size_MHz": 580, "highest_NQR_line_MHz": 291}, "Br2": {"Vzz_1e21_V_per_m2": 78.6, "asymmetry": 0.11, "isotope": "79Br", "quadrupole_coupling_size_MHz": 587, "highest_NQR_line_MHz": 294}, "Cl": {"Vzz_1e21_V_per_m2": 13.1, "asymmetry": 0.09, "isotope": "35Cl", "quadrupole_coupling_size_MHz": 25.9, "highest_NQR_line_MHz": 13.0}}}, "structure": {"cell": {"a": 7.907, "b": 9.364, "c": 11.431, "alpha": 103.54, "beta": 105.93, "gamma": 96.69}, "sites": [["Re", "2i", 0.1936, 0.295, 0.192], ["C", "2i", 0.0249, 0.2779, 0.5896], ["C", "2i", 0.0562, 0.3031, 0.0296], ["C", "2i", 0.0424, 0.54, 0.6782], ["C", "2i", 0.1098, 0.4247, 0.6164], ["C", "2i", 0.1265, 0.7492, 0.374], ["C", "2i", 0.1119, 0.9436, 0.7999], ["C", "2i", 0.1247, 0.6973, 0.7089], ["C", "2i", 0.1902, 0.6306, 0.3142], ["C", "2i", 0.2489, 0.1083, 0.1182], ["C", "2i", 0.2653, 0.9959, 0.7742], ["C", "2i", 0.2762, 0.7446, 0.6783], ["C", "2i", 0.3483, 0.8956, 0.7111], ["C", "2i", 0.3991, 0.3981, 0.1682], ["O", "2i", 0.0272, 0.6905, 0.069], ["O", "2i", 0.2779, -0.007, 0.0741], ["O", "2i", 0.4791, 0.5375, 0.8481], ["N", "2i", 0.0435, 0.7973, 0.7685], ["N", "2i", 0.1066, 0.4888, 0.2878], ["H", "2i", 0.0767, 0.1874, 0.5415], ["H", "2i", 0.0429, 1.0199, 0.8469], ["H", "2i", 0.2275, 0.447, 0.5878], ["H", "2i", 0.3083, 0.6492, 0.2853], ["H", "2i", 0.3403, 0.6659, 0.6287], ["H", "2i", 0.4664, 0.9329, 0.6877], ["Br", "2i", 0.2418, 0.9474, 0.4017], ["Br", "2i", 0.3591, 0.2025, 0.8267], ["Cl", "2i", 0.3529, 0.2951, 0.4137]], "relaxed_in": "r²SCAN+rVV10", "starting_structure": "a measured one from the Crystallography Open Database"}, "ground_state": {"method": "r²SCAN+rVV10", "program": "dft", "energy_above_hull_meV_per_atom": 259, "magnetic_order": "none"}, "notes_on_the_results": {"notes": ["By Löwdin's projections, Re's d orbitals hold 5.83 electrons, and dxy + dx²−y² − (dxz + dyz)/2 − dz² is −0.01, with z along the axis of Vzz. These counts move charge from anions to cations, so they compare only between sites with like neighbours, and to about 0.03 electron. A positive imbalance makes Vzz more positive, but uneven p orbitals, which aren't counted, often outweigh it.", "Where the asymmetry is near 1, Vzz's sign and axis say little.", "The remaining notes are on the crystal's structure and ground state.", "Its volume ends 5% smaller than in the measured structure from which it began. The calculation leaves out thermal and zero-point expansion."]}, "run_times": {"this_property": ["r²SCAN+rVV10 single point with electric field gradients (56 atoms, 60 k-points, 800 eV cutoff): 2.4 min on 16 vCPUs (Intel Xeon).", "r²SCAN+rVV10 single point (56 atoms, 60 k-points): 76 s on 16 vCPUs (Intel Xeon).", "Together these used 59 vCPU-minutes."]}}